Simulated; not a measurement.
{"formula": "NaPdHg", "space_group": "Imma", "property": "Bader charges", "method": {"name": "r²SCAN, with Bader's analysis of the density", "program": "our DFT code", "known_error": "In our tests on over 100 crystals, our DFT code's and VASP's mean charges of an element differed by 0.01 e in the median, and by about 0.3 e at most, in perchlorates, where our DFT code's match a calculation with all the electrons."}, "notes": ["A Bader charge is not an oxidation state: in a salt it's usually smaller, and in an alloy it also counts how the atoms share the space.", "Our own script averages the atoms' charges, and gives any maximum of the density on a bond between two like atoms of a non-metal or metalloid to those atoms.", "Electrons between the atoms, as in an electride, count as an atom's unless the density has a maximum there.", "The values leave out spin–orbit coupling."], "structure": {"cell": {"a": 5.6, "b": 5.911, "c": 7.484}, "sites": [["Na", "4e", 0, 0.25, 0.6108], ["Pd", "4c", 0.25, 0.25, 0.25], ["Hg", "4a", 0, 0, 0]], "relaxed_in": "r²SCAN", "starting_structure": "a calculated one from the Alexandria database"}, "values": {"mean_charges_e": {"Na": 0.81, "Pd": -0.49, "Hg": -0.32}, "mean_basin_volumes_Å3": {"Na": 9.8, "Pd": 24.5, "Hg": 27.7}}, "ground_state": {"method": "r²SCAN", "program": "our DFT code", "energy_above_hull_meV_per_atom": 0, "magnetic_order": "none"}, "run_times": {"this_property": ["Our DFT code, r²SCAN single point with Bader charges (6 atoms, 9×9×9 k-mesh): 28 s on 4 vCPUs (Intel Xeon)."]}}